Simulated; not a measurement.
{"material": "amorphous C₅₆H₂₁Si₁₈N₅ at 2.207 g/cm³", "family": "covalent amorphous films", "design": {"base": "C", "second": "N", "second_percent": 5, "third": "Si", "third_percent": 18, "fourth": "H", "fourth_percent": 21, "packing": 82}, "nominal_atomic_percent": {"C": 56.0, "H": 21.0, "N": 5.0, "Si": 18.0}, "method": "One cell of this glass, which learned potentials quenched from the melt and DFT then relaxed. One cell's values scatter about the glass's. Springs hindered gas molecules from forming while it was hot, and where there is Si they also hinder any O from bonding to C or H. The density is an input. So fast a quench leaves far more dangling bonds than a real film has, and the composition may really crystallise or unmix. VASP then calculated the cells in r²SCAN+rVV10 at one k-point, without spin. A cell counts as relaxed if no force is over 0.15 eV/Å. A learned potential proposes how the ions follow a strain or a field, and directions in which it slides are pinned. That can leave one cell's modulus a fifth too high. The moduli are Voigt's averages, an upper bound. Neighbours are counted within 0.4 Å of the sum of their covalent radii but not across four-membered rings, and their means are over the atoms other than hydrogen. The mean bond length averages each kind of bond's median, and leaves out bonds to hydrogen. The formation energy is from the elements' crystals and molecules, whose runs had their own cutoff and k-meshes, with no correction. The electrons' responses are plain r²SCAN's. The spectrum is of independent electrons on a finer mesh, with the empty bands raised by HSE06's shift. The index is at 633 nm, from ε∞ in a finite field, with that spectrum's dispersion. A defect's absorption can pull a cell's index below √ε∞.", "check_against_measurements": {"summary": "Against measurements on deposited films, at their measured densities, this method's mean error, and its root-mean-square error in a change, were: Young's modulus 15% high and 31% (9 cases, and 4 with no value); index 31% high and 76% (10 cases, and 7 with no value); dielectric constant κ 4% low and 23% (13 cases, and 1 with no value). Over amorphous materials of all sorts, they were 1% high and 2% for 50 bond lengths, and 1% high and 13% for 53 coordination numbers. The index did no better than predicting no change. No formation energy or thermal conductivity was compared.", "properties": {"Young's modulus": {"bar": "missed, with an error in a change of 31%, against a bar of 22% and 143% for predicting no change", "least_change_taken_as_resolved": "37%"}, "dielectric constant κ": {"bar": "missed, with an error in a change of 23%, against a bar of 15% and 40% for predicting no change", "least_change_taken_as_resolved": "27%"}, "mean bond length": {"bar": "missed, with an error in a change of 2.7% among films, against a bar of 2% and 22% for predicting no change", "least_change_taken_as_resolved": "4%"}, "mean coordination number": {"bar": "missed, with an error in a change of 13% (15% among films), against a bar of 10% and 69% for predicting no change", "least_change_taken_as_resolved": "17%"}}, "failed": {"refractive index": "an error in a change of 76%, against a bar of 3.5% and 18% for predicting no change"}}, "atoms_in_the_cell": {"C": 64, "H": 24, "N": 6, "Si": 20}, "density_g_per_cm3": 2.207, "youngs_modulus_gpa": 174.704, "mean_coordination": 3.444, "mean_bond_length_angstrom": 1.669, "formation_energy_ev_per_atom": 0.144, "pressure_gpa": 1.2, "bulk_modulus_gpa": 116.452, "shear_modulus_gpa": 69.884, "failures": [], "structure_from_the_learned_potential": {"cubic_cell_side_angstrom": 10.268, "positions_angstrom": {"C": [[2.116, 8.612, 6.339], [7.492, 7.617, 2.395], [7.18, 3.711, 0.485], [5.254, 5.548, 6.412], [7.034, 1.224, 0.72], [0.834, 7.294, 0.484], [3.168, 4.418, 1.412], [6.415, 2.559, 0.795], [5.31, 5.278, 0.74], [5.238, 6.971, 6.607], [2.597, 5.727, 1.238], [4.705, 9.237, 3.152], [0.331, 0.096, 9.37], [1.266, 6.92, 3.978], [0.186, 2.33, 1.268], [6.606, 5.003, 0.289], [1.066, 4.183, 5.295], [0.481, 5.364, 5.583], [4.56, 4.195, 1.23], [2.73, 2.346, 8.892], [9.366, 4.777, 0.305], [8.924, 7.715, 3.036], [0.707, 1.527, 7.403], [8.806, 0.069, 7.505], [2.332, 3.301, 1.513], [5.256, 7.385, 9.83], [8.408, 1.193, 0.782], [9.132, 2.399, 0.863], [7.892, 4.086, 4.085], [1.752, 7.277, 6.396], [0.445, 4.735, 0.77], [1.553, 8.232, 3.4], [7.361, 3.355, 5.089], [8.262, 6.372, 2.908], [7.907, 5.583, 4.183], [7.436, 0.671, 8.05], [10.162, 0.561, 8.153], [0.655, 1.001, 1.677], [2.995, 9.228, 7.22], [3.439, 6.942, 1.199], [6.318, 10.149, 0.575], [2.877, 1.972, 1.629], [0.965, 3.482, 1.238], [8.762, 5.919, 9.968], [5.972, 7.969, 7.19], [7.384, 6.02, 9.955], [4.265, 1.783, 1.59], [6.957, 8.106, 8.299], [2.102, 0.782, 1.553], [0.076, 2.012, 6.238], [2.148, 1.957, 7.554], [1.241, 6.583, 5.308], [6.67, 7.257, 9.519], [2.667, 0.645, 4.802], [4.72, 6.59, 0.557], [5.084, 2.844, 1.228], [0.269, 2.961, 5.296], [2.822, 9.811, 1.267], [2.361, 3.89, 4.674], [7.488, 1.868, 5.341], [8.573, 3.632, 0.499], [3.653, 4.123, 5.036], [4.027, 5.127, 5.946], [1.271, 5.888, 0.843]], "H": [[8.45, 3.632, 3.269], [5.796, 8.905, 6.661], [3.21, 5.791, 6.185], [0.498, 6.213, 8.41], [3.585, 3.007, 8.74], [7.362, 1.165, 2.747], [4.426, 7.417, 6.042], [9.998, 2.823, 4.36], [8.665, 5.737, 2.131], [2.255, 1.588, 4.467], [2.233, 2.839, 6.918], [3.062, 1.505, 9.498], [1.996, 2.901, 9.462], [4.428, 3.594, 4.483], [0.286, 0.774, 2.695], [2.239, 3.216, 3.839], [7.667, 1.511, 8.701], [5.724, 7.166, 4.368], [8.664, 4.623, 7.699], [1.874, 6.725, 7.318], [0.949, 6.117, 3.319], [6.918, 5.896, 4.539], [5.627, 3.202, 8.385], [1.338, 0.435, 9.594]], "N": [[6.086, 3.062, 7.5], [8.887, 7.651, 6.045], [9.956, 9.957, 4.794], [4.896, 0.79, 6.206], [7.236, 9.42, 4.498], [8.09, 5.168, 7.066]], "Si": [[9.664, 10.062, 0.69], [4.535, 0.46, 4.43], [8.955, 5.926, 5.792], [1.432, 9.535, 4.796], [3.188, 8.375, 2.515], [0.133, 8.267, 1.995], [3.207, 0.68, 6.615], [8.812, 8.662, 4.645], [6.804, 0.807, 4.04], [6.22, 8.305, 3.6], [4.13, 8.624, 8.674], [8.714, 8.404, 7.646], [7.46, 8.51, 0.712], [9.947, 7.135, 9.241], [6.355, 1.531, 6.796], [6.657, 4.346, 6.554], [2.461, 8.298, 0.111], [4.683, 0.0, 1.513], [9.062, 0.851, 5.805], [6.222, 9.805, 8.947]]}}, "structure_relaxed_by_dft": {"cubic_cell_side_angstrom": 10.268, "positions_angstrom": {"C": [[2.114, 8.683, 6.283], [7.474, 7.628, 2.418], [7.225, 3.707, 0.47], [5.168, 5.501, 6.439], [7.052, 1.225, 0.746], [0.875, 7.316, 0.429], [3.215, 4.455, 1.402], [6.448, 2.567, 0.807], [5.365, 5.304, 0.764], [5.077, 6.873, 6.683], [2.629, 5.756, 1.223], [4.705, 9.229, 3.192], [0.239, 0.115, 9.37], [1.241, 6.936, 3.966], [0.23, 2.356, 1.393], [6.652, 5.015, 0.296], [1.024, 4.223, 5.204], [0.496, 5.397, 5.627], [4.607, 4.218, 1.235], [2.704, 2.145, 8.966], [9.41, 4.759, 0.287], [8.935, 7.731, 3.011], [0.68, 1.579, 7.394], [8.787, 0.076, 7.495], [2.382, 3.337, 1.485], [5.31, 7.455, 9.923], [8.432, 1.164, 0.816], [9.176, 2.369, 0.935], [7.948, 4.087, 4.103], [1.846, 7.317, 6.342], [0.489, 4.738, 0.729], [1.509, 8.255, 3.364], [7.362, 3.37, 5.094], [8.274, 6.384, 2.92], [7.944, 5.587, 4.194], [7.416, 0.675, 8.064], [10.124, 0.582, 8.149], [0.799, 1.116, 1.818], [2.991, 9.305, 7.172], [3.462, 6.975, 1.201], [6.306, 10.154, 0.599], [2.932, 2.016, 1.587], [1.008, 3.509, 1.242], [8.805, 5.905, 9.945], [5.779, 7.959, 7.286], [7.43, 6.035, 9.955], [4.298, 1.803, 1.593], [6.915, 8.122, 8.285], [2.128, 0.822, 1.586], [0.075, 2.063, 6.242], [2.136, 1.991, 7.57], [1.282, 6.587, 5.296], [6.732, 7.316, 9.58], [2.675, 0.699, 4.747], [4.775, 6.631, 0.607], [5.13, 2.868, 1.235], [0.408, 2.919, 5.211], [2.838, 9.795, 1.283], [2.29, 3.944, 4.545], [7.487, 1.886, 5.368], [8.626, 3.601, 0.499], [3.607, 4.115, 4.965], [3.918, 4.968, 6.007], [1.315, 5.898, 0.79]], "H": [[8.56, 3.621, 3.326], [5.71, 8.83, 6.622], [3.046, 5.382, 6.498], [0.537, 6.208, 8.315], [3.571, 2.814, 8.945], [7.441, 1.249, 2.806], [4.178, 7.289, 6.22], [0.204, 2.538, 4.201], [8.661, 5.74, 2.138], [2.314, 1.646, 4.36], [2.224, 2.959, 7.065], [3.033, 1.201, 9.408], [1.958, 2.598, 9.611], [4.395, 3.669, 4.354], [0.11, 0.408, 2.238], [2.154, 3.363, 3.64], [7.652, 1.534, 8.695], [5.754, 7.194, 4.5], [8.527, 4.888, 7.871], [2.025, 6.794, 7.279], [0.868, 6.146, 3.316], [6.949, 5.89, 4.556], [5.616, 3.224, 8.402], [1.209, 0.444, 9.724]], "N": [[6.073, 3.077, 7.513], [8.904, 7.694, 6.015], [9.941, 10.025, 4.745], [4.882, 0.857, 6.178], [7.243, 9.456, 4.502], [8.051, 5.222, 7.04]], "Si": [[9.363, 9.818, 0.489], [4.538, 0.46, 4.424], [8.972, 5.961, 5.8], [1.412, 9.599, 4.739], [3.178, 8.39, 2.526], [0.137, 8.262, 1.937], [3.185, 0.766, 6.566], [8.823, 8.704, 4.608], [6.808, 0.843, 4.044], [6.221, 8.303, 3.653], [4.169, 8.658, 8.567], [8.658, 8.407, 7.613], [7.376, 8.493, 0.74], [9.981, 7.103, 9.18], [6.35, 1.545, 6.808], [6.632, 4.363, 6.551], [2.519, 8.31, 0.088], [4.694, 10.259, 1.545], [9.047, 0.881, 5.802], [6.191, 9.831, 8.967]]}}, "run_times": ["melt and quenches on learned NEPs in LAMMPS, and an anneal on PET-MAD-S 1.6, 6 runs (114 to 116 atoms): 2,973 to 5,515 s each on 4 vCPUs (AMD EPYC, Intel Xeon).", "r²SCAN+rVV10 relaxation in VASP, 6 runs (114 to 116 atoms): 362 to 1,142 s each on 16 vCPUs (AMD EPYC, Intel Xeon).", "r²SCAN response to a field in VASP, 2 runs (116 atoms): 1,622 to 1,940 s each on 16 vCPUs (AMD EPYC, Intel Xeon).", "r²SCAN+rVV10 force constants in VASP, 2 runs (116 atoms): 712 to 819 s each on 16 vCPUs (AMD EPYC, Intel Xeon).", "r²SCAN+rVV10 elastic constants in VASP, 6 runs (114 to 116 atoms): 578 to 1,196 s each on 16 vCPUs (AMD EPYC, Intel Xeon).", "HSE06 levels in VASP, 4 runs (116 atoms): 74 to 97 s each on 16 vCPUs (AMD EPYC, Intel Xeon).", "r²SCAN optical spectrum in VASP, 4 runs (116 atoms): 315 to 481 s each on 16 vCPUs (AMD EPYC, Intel Xeon).", "r²SCAN response to a field in VASP, with no result, 2 runs: 4,586 to 7,652 s each on 16 vCPUs (AMD EPYC)."]}